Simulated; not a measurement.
{"formula": "ZnAl2Se4", "space_group": "I-4", "property": "infrared spectrum", "method": {"name": "r²SCAN, from the harmonic vibrations at Γ and the Born charges", "program": "dft", "known_error": "In our tests of r²SCAN on 200 measured infrared and Raman lines of 41 crystals, half of the frequencies were within 1.6% and nine in ten within 7%, soft ones worst, but no intensity was compared with a measurement."}, "notes": ["By symmetry, the optical modes are 3A, seen in Raman spectra alone; and 5B + 5E, seen in both Raman and infrared spectra.", "The lines are at their harmonic, transverse frequencies. Stability away from Γ wasn't calculated. Intensities are areas, averaged over directions and for a mole of the formula as it's written. A relative one has the largest as 100, and is null where symmetry forbids the line. Brackets give the direction of the field that is absorbed. Only the main shares of the kinetic energy are given. A line with no motion named may still stretch bonds.", "The remaining notes are on the crystal's structure and ground state.", "The gap in r²SCAN is typically 20 to 30% too narrow, by our tests."], "caution": "Some of these results are doubtful; see the notes after them.", "values": {"infrared_active_lines": 10, "strongest_line_cm-1": 324, "its_intensity_km_per_mol": 591, "total_intensity_km_per_mol": 2094, "highest_polar_longitudinal_frequency_cm-1": 399, "lines": [{"frequency_cm-1": 85, "symmetry": "E (⊥ c)", "relative_intensity": 3, "raman_active": true, "kinetic_energy": "Se 69%, Zn 27%"}, {"frequency_cm-1": 103, "symmetry": "B (∥ c)", "relative_intensity": 0, "raman_active": true, "kinetic_energy": "Zn 44%, Se 43%"}, {"frequency_cm-1": 126, "symmetry": "E (⊥ c)", "relative_intensity": 1, "raman_active": true, "kinetic_energy": "Se 73%, Al 18%"}, {"frequency_cm-1": 138, "symmetry": "B (∥ c)", "relative_intensity": 4, "raman_active": true, "kinetic_energy": "Se 88%"}, {"frequency_cm-1": 140, "symmetry": "A", "relative_intensity": null, "raman_active": true, "kinetic_energy": "Se 100%"}, {"frequency_cm-1": 187, "symmetry": "A", "relative_intensity": null, "raman_active": true, "kinetic_energy": "Se 100%"}, {"frequency_cm-1": 194, "symmetry": "E (⊥ c)", "relative_intensity": 35, "raman_active": true, "kinetic_energy": "Se 51%, Zn 48%", "motion": "stretches Zn–Se"}, {"frequency_cm-1": 213, "symmetry": "A", "relative_intensity": null, "raman_active": true, "kinetic_energy": "Se 100%"}, {"frequency_cm-1": 215, "symmetry": "B (∥ c)", "relative_intensity": 13, "raman_active": true, "kinetic_energy": "Se 61%, Zn 39%", "motion": "stretches Zn–Se"}, {"frequency_cm-1": 324, "symmetry": "B (∥ c)", "relative_intensity": 100, "raman_active": true, "kinetic_energy": "Al 75%, Se 25%", "motion": "stretches Al–Se"}, {"frequency_cm-1": 336, "symmetry": "E (⊥ c)", "relative_intensity": 93, "raman_active": true, "kinetic_energy": "Al 79%, Se 21%", "motion": "stretches Al–Se"}, {"frequency_cm-1": 368, "symmetry": "E (⊥ c)", "relative_intensity": 97, "raman_active": true, "kinetic_energy": "Al 86%", "motion": "stretches Al–Se"}, {"frequency_cm-1": 378, "symmetry": "B (∥ c)", "relative_intensity": 7, "raman_active": true, "kinetic_energy": "Al 88%", "motion": "stretches Al–Se"}]}, "structure": {"cell": {"a": 5.571, "c": 10.909}, "sites": [["Zn", "2a", 0, 0, 0], ["Al", "2b", 0, 0, 0.5], ["Al", "2c", 0, 0.5, 0.25], ["Se", "8g", 0.2385, 0.2511, 0.6313]], "relaxed_in": "r²SCAN", "starting_structure": "a measured one from the Crystallography Open Database"}, "ground_state": {"method": "r²SCAN", "program": "dft", "energy_above_hull_meV_per_atom": 0, "magnetic_order": "none"}, "notes_on_the_results": {"notes": ["The second strongest line, at 368 cm⁻¹, is 97% as strong as the strongest, so a small error could make them change places.", "The Born charges, as means over directions and each element's atoms, are 2.06 for Zn, 2.50 for Al and −1.77 for Se.", "The remaining notes are on the crystal's structure and ground state.", "Only estimates put some other structures of this formula higher, so one may still be lower. They rest partly on a stored DFT result in the DFT code's r²SCAN+rVV10, shifted by a fit to the scale of the DFT code's r²SCAN, and partly on a structure that a learned potential relaxed, and DFT didn't."]}, "run_times": {"this_property": ["r²SCAN DFPT Γ-point phonons, permittivity and Born charges with their ground state (7 atoms, 5×5×5 k-mesh, 5×5×5 k-mesh for the density and further k-points of its own for the field's response): 28 s on 16 vCPUs (AMD EPYC)."]}}